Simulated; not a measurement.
{"film": "phosphosilicate glass with one P to eight Si", "guest": "Rb", "method": "Plane-wave PAW DFT in our DFT code, at Γ, in fixed periodic cells with one added atom of the guest. Many starts were proposed by a learned potential, and r²SCAN found every structure here, with a cutoff of 330 eV, coarse grids and a held total spin. Energies are single points at those structures, with a free spin and the program's search for lower electronic states, in r²SCAN, r²SCAN+rVV10 and PBEsol at 570 eV, and in HSE06 and DD-PBE0 at 510 eV. (The cutoffs are smooth, and the program's warnings quote their upper ends, 10% higher.) Another method may prefer another site, spin or path than r²SCAN's. DD-PBE0 is PBE0 with 1/ε∞ of exact exchange, here 0.46. A full shell with a wide gap was tested for a magnetic state only in r²SCAN. There is no spin–orbit coupling, and no thermal or zero-point term. A cell's highest filled and lowest empty Kohn–Sham levels are given where they lie at the guest, shifted for its images, which can put them outside the gap.", "cells": "The film is modelled by 5 periodic cells, with no surface, which were chosen from 12 for a low energy and a wide gap. Each was built from chosen groups, with no dangling bond, by Wooten, Winer and Weaire's bond switching on our own rough springs, at a chosen 2.2 g/cm³, so its chemistry is assumed, and a deposited film has more defects. The learned potential PET-MAD-S 1.6 then relaxed each, with or without a brief anneal, and kept whichever of 50 or more local disturbances lowered it, and r²SCAN+rVV10 relaxed it to zero stress. This record uses 3 of them.", "check_against_measurements": "We found no measured energy of solution or charge level to check these against. Ten ions' bonds in silica, two silicate glasses and As₂Se₃ were a mean of 3.7% from those in X-ray absorption, and mostly too long, which missed our mark of 3%. The measured ions have compensating charges nearby, which these lack, and six are in a glass of another composition.", "known_errors": "Cells scatter by a median 0.14 eV, and in 10 trials another seed's first search moved the stablest energy by a mean of 0.15 eV (each about 6% of a typical one), and at worst by 0.65 eV. In cells four times as large, 9 energies at charge +1 moved by a mean of 0.02 eV (about 1%), 16 at +2 by 0.10 eV (2%), and 10 at higher charges by 0.25 eV (5%), and at worst by 0.53 eV. About a tenth of charged sites have a potential that is centred away from the guest, and can be further off. VASP's r²SCAN, at the same structures, differed from 21 energies of solution by a mean of 0.04 eV (1.5%). A search twice as hard found a site over 0.1 eV lower for 16 of 81 charges, and ended that much higher for 3. Real films have rarer and deeper sites, and other defects, than a few small cells do, and their density may differ.", "film_alone": {"atoms_in_a_cell": {"Si": 32, "P": 4, "O": 74}, "density_g_per_cm3": 2.31, "r²SCAN_permittivity_at_Γ_as_a_median_of_three_cells": {"static": 4.0, "optical": 2.19}, "gap_at_Γ_eV": {"r²SCAN": 6.0, "r²SCAN+rVV10": 5.88, "PBEsol": 5.3, "HSE06": 7.1, "DD-PBE0": 10.04}}, "definitions": "An energy of solution is that of moving one atom from its own crystal (bcc Rb, relaxed in each semilocal method on a dense mesh), or from the vacuum, to the lowest site found in a cell. Any electrons go to or from the middle of that method's gap. A real contact sets another Fermi level, and each eV higher adds the charge × 1 eV, so a negative energy needn't mean that the metal dissolves. A charge is the whole cell's, and needn't be the guest's oxidation state. Its images are corrected by Kumagai and Oba's scheme. Charges from 0 to +1 were tried. A learned potential relaxed over 100 starts in a cell, in its voids and its bonds, and at each charge r²SCAN relaxed the lowest few and some others. The guest replaces no atom, so a slow reaction with the film could end lower. A charge has values only if r²SCAN leaves no loose electron, hole or spin in the film in at least half of the cells, though the film's own bonds may take up or give a pair of electrons. A level under 0 or over the gap lies in a band. Two of the film's atoms count as bonded up to 0.33 Å over their covalent radii's sum, unless both are Si, Ge, B or P and they share two or more N, O or C neighbours. A bond is listed as broken or made only if their distance also changes by over 0.5 Å, and a metal's contacts with metals, Si or Ge aren't listed.", "stablest_charge_at_mid-gap": {"r²SCAN": "+1", "r²SCAN+rVV10": "+1", "PBEsol": "+1", "HSE06": "+1", "DD-PBE0": "+1"}, "its_mean_energy_of_solution_eV": {"from_its_crystal": {"r²SCAN": -2.45, "r²SCAN+rVV10": -2.71, "PBEsol": -2.23}, "from_the_free_atom": {"r²SCAN": -3.19, "r²SCAN+rVV10": -3.54, "PBEsol": -3.06, "HSE06": -3.18, "DD-PBE0": -3.62}}, "references'_moments_μB": {"the_free_atom": 1.0}, "methods_agree_on": {"the_sign_from_its_crystal": true, "the_sign_from_the_free_atom": true}, "by_charge": {"+1": {"mean_from_its_crystal_eV": {"r²SCAN": -2.45, "r²SCAN+rVV10": -2.71, "PBEsol": -2.23}, "mean_from_the_free_atom_eV": {"r²SCAN": -3.19, "r²SCAN+rVV10": -3.54, "PBEsol": -3.06, "HSE06": -3.18, "DD-PBE0": -3.62}, "r²SCAN_lowest_sites": {"cell 1": {"from_its_crystal_eV": -2.28, "charge_correction_in_that_eV": 0.46, "film's_bonds_changed": "none", "neighbours_Å": "O 2.57, O 2.84, O 2.96, O 2.96, O 3.03, O 3.06, O 3.12, O 3.30, O 3.38", "guest's_Bader_charge_e": 0.9, "cell's_moment_μB": 0, "atoms_within_3.6_Å_of_the_guest_xyz": "O 1.09 2.28 -0.47; O -0.98 -2.47 1.00; O 2.57 -1.36 0.51; O -1.47 -2.10 -1.49; O 2.03 0.51 2.18; O -1.97 -0.49 2.28; O -0.68 -0.09 -3.05; O -3.27 0.44 0.12; O -1.96 2.02 1.87; Si -2.91 0.69 1.70; Si -1.42 -2.01 2.49; Si -1.47 -3.24 -0.33"}, "cell 2": {"from_its_crystal_eV": -2.6, "charge_correction_in_that_eV": 0.47, "film's_bonds_changed": "none", "neighbours_Å": "O 2.80, O 2.98, O 3.03, O 3.08, O 3.18, O 3.24, O 3.27, O 3.46", "guest's_Bader_charge_e": 0.92, "cell's_moment_μB": 0, "atoms_within_3.6_Å_of_the_guest_xyz": "O -2.66 0.30 -0.83; O -1.99 -2.20 0.25; O -0.56 2.68 -1.31; O -0.18 1.11 2.87; O 1.98 2.28 -1.01; O 2.29 0.55 2.23; O -0.09 -2.89 -1.52; O 2.39 0.17 -2.50"}, "cell 3": {"from_its_crystal_eV": -2.46, "charge_correction_in_that_eV": 0.46, "film's_bonds_changed": "none", "neighbours_Å": "O 2.86, O 2.92, O 2.96, O 2.97, O 3.03, O 3.07, O 3.08, O 3.37", "guest's_Bader_charge_e": 0.91, "cell's_moment_μB": 0, "atoms_within_3.6_Å_of_the_guest_xyz": "O -0.30 0.42 2.81; O 0.11 -2.85 0.63; O -1.47 2.34 -1.08; O 1.07 -0.26 -2.76; O 0.78 2.92 -0.09; O 2.45 1.40 1.21; O -2.23 -1.84 1.04; O 0.92 -2.60 -1.94; P 0.51 -1.58 -3.05; Si 1.67 2.82 1.24"}}}}, "charges_with_no_value": {"0": "In r²SCAN much of the spin lies in the film, away from the guest, in most or all of the cells."}, "run_times": ["the guest's starting places, by geometry alone, 3 runs: 12 to 17 s each on 4 vCPUs (AMD EPYC 9755).", "relaxations with a learned potential, and not DFT, 12 runs (111 atoms): 4 to 33 s each on one shared H100.", "relaxations at each charge, in r²SCAN at the searches' cutoff, in our DFT code, 3 runs (111 atoms): 28 to 76 s each on one H100.", "single points in r²SCAN, then r²SCAN+rVV10, then PBEsol, with the search for lower states, in our DFT code, 6 runs (110 to 111 atoms): 50 to 130 s each on 8 vCPUs (AMD EPYC, AMD EPYC 9755).", "single points in HSE06, then DD-PBE0, with the search for lower states, in our DFT code, 3 runs (110 atoms): 14 to 17 s each on one H200.", "single points in HSE06, then DD-PBE0, with the search for lower states, in our DFT code, 3 runs (111 atoms): 15 to 16 s each on one H100.", "relaxations of the film with the guest taken out, in r²SCAN at the searches' cutoff, in our DFT code, 3 runs (110 atoms): 42 to 70 s each on 4 vCPUs (AMD EPYC 9755).", "the free atom in r²SCAN, in our DFT code (1 atoms): 24 s on 8 vCPUs (AMD EPYC).", "the free atom in r²SCAN+rVV10, in our DFT code (1 atoms): 31 s on 8 vCPUs (AMD EPYC).", "the free atom in PBEsol, in our DFT code (1 atoms): 10 s on 8 vCPUs (AMD EPYC).", "the free atom in HSE06, in our DFT code (1 atoms): 27 s on 8 vCPUs (AMD EPYC).", "the free atom in DD-PBE0, in our DFT code (1 atoms): 66 s on 8 vCPUs (AMD EPYC 9755).", "the guest's own crystal, relaxed in r²SCAN, in our DFT code (1 atoms): 12 s on 8 vCPUs (AMD EPYC).", "the guest's own crystal, relaxed in r²SCAN+rVV10, in our DFT code (1 atoms): 15 s on 8 vCPUs (AMD EPYC).", "the guest's own crystal, relaxed in PBEsol, in our DFT code (1 atoms): 9 s on 8 vCPUs (AMD EPYC)."]}